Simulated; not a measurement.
{"material": "amorphous Si₀.₇Hf₀.₃O₁.₂₂N₀.₅₂ on Si", "family": "amorphous insulators on silicon, germanium and other cubic channels", "design": {"channel": "Si", "host": "Si", "guest": "Hf", "share": 0.3, "nitrogen": 0.3}, "what": "one periodic stack of amorphous Si₀.₇Hf₀.₃O₁.₂₂N₀.₅₂ and Si(001), with two interfaces", "formula": "Hf14N28O68Si121", "method": "A stack is periodic, with two abrupt interfaces on Si(001), and has no native oxide, interlayer, hydrogen or fixed charge. The insulator has just enough extra anions to take the electrons of the faces' cut bonds. The insulator was melted and quenched between the faces by the learned potential PET-MAD, with every mass set to 25 u, under restraints that keep the channel whole, its back bonds free of anions, the anions apart and the film unpolarised. Then r²SCAN relaxed it for up to about eight steps at one k-point, with the channel's inner planes held, and lined up the two sides by the potentials at their atoms. The insulator's edges are medians over 6 cells of the glass alone, which PET-MAD quenched and r²SCAN relaxed. They are from PBE0 with 1/ε∞ of exact exchange, in one snapshot of PET-MAD's zero-point and 300 K vibrations. The channel's edges are HSE06's at r²SCAN's lattice, with the valence edge raised as spin–orbit coupling raises r²SCAN's. The code is our DFT code, but for the channel's lattice and spin–orbit shift and the glass's ε∞, which are VASP's.", "check_against_measurements": {"summary": "This method failed its check, against internal photoemission from one group on 12 channels and photoemission from seven groups on silicon. Between channels, a change in the insulator's conduction edge over the channel's valence edge was 0.68 eV off (root mean square), where 0.5 was allowed and predicting no change gives 0.70. A change of insulator was 0.69 eV off for electrons, against 0.64, and 0.87 for holes, against 0.92. Without silica, both were about twice as far off as predicting no change. Against internal photoemission, the conduction edges of insulators other than silica lay 0.5 eV too low on silicon, on average, and 0.5 eV too high on germanium. Barriers for holes were 0.7 eV too high on average, and Al₂O₃'s and HfO₂'s on silicon 0.9 to 2.3 eV too high. Nine of the alloy channels weren't compared, SiGe among them. The channel's gap, which the barrier for electrons subtracts, is unchecked, as are the density, the permittivity and the bonds.", "properties": {}}, "caveats": ["The potential feels no long-range field, and it sets where the ions near the interface end up, and so the interface's dipole. Melting eight pairs again in r²SCAN moved their mean barriers by up to 0.7 eV, and the standard errors leave that out.", "A stack has a gap if r²SCAN gives it over 0.3 eV at its one k-point. The others are averaged in, and the mean is unsound if they are the majority.", "By our own rule, a cell is partly crystallised if its cations' strongest Bragg peak is over half a perfect crystal's. Glassy ones have 0.15 to 0.4 of it, and some lie between.", "The hybrid's gaps of these glasses can miss those of real films by about 2 eV either way. Silica's is 9.9 eV against a measured 8.9 (Afanas'ev and Stesmans, 2000)."], "against_photoemission": "This very pair wasn't compared. In the check's Si₀.₅₇Hf₀.₄₃O₁.₂₆N₀.₄₉ on Si, the insulator's conduction edge over the channel's valence edge is 0.38 eV above one group's measured value, and the barrier for holes is 0.60 eV above one group's measured value. Nitrogen moves the valence edge, and this design may miss by another amount.", "this_stack": {"electron_barrier_ev": 1.477, "hole_barrier_ev": 3.627, "r2scan_gap_at_one_k_point_ev": 0.068}, "mean_of_all_stacks": {"electron_barrier_ev": 1.901, "hole_barrier_ev": 3.204, "percent_with_a_gap": 60.0}, "partly_crystallised": false, "strongest_bragg_peak_of_the_cations": 0.193, "mean_atom_of_the_channel_faces": {"bonds_to_insulator_anions": 2.0, "bonds_to_insulator_cations": 0.0, "bonds_along_the_face": 0.0, "share_with_under_four_bonds": 0.062}, "largest_force_left_ev_angstrom": 0.362, "quench_ps": 13.8, "structure_from_learned_potential": {"lattice_angstrom": [[10.88, 0.0, 0.0], [0.0, 10.88, 0.0], [0.0, 0.0, 31.26]], "sites_fractional": [["Si", 0.9766, 0.9614, 0.4287], ["Si", 0.2577, 0.2793, 0.4396], ["Si", 0.0081, 0.5113, 0.4314], ["Si", 0.2081, 0.7291, 0.4348], ["Si", 0.5107, 0.0189, 0.4464], ["Si", 0.7536, 0.1943, 0.454], ["Si", 0.4783, 0.477, 0.4412], ["Si", 0.7629, 0.7727, 0.431], ["Si", 0.1224, 0.3725, 0.3892], ["Si", 0.3737, 0.1279, 0.3988], ["Si", 0.1211, 0.8656, 0.3862], ["Si", 0.3757, 0.6279, 0.3973], ["Si", 0.6338, 0.362, 0.4027], ["Si", 0.8682, 0.1177, 0.3932], ["Si", 0.6144, 0.8856, 0.3938], ["Si", 0.8652, 0.622, 0.3904], ["Si", 0.9953, 0.2445, 0.3489], ["Si", 0.2531, 0.0034, 0.3504], ["Si", 0.9932, 0.7421, 0.3456], ["Si", 0.2524, 0.503, 0.3491], ["Si", 0.5017, 0.2501, 0.3528], ["Si", 0.7447, 0.9985, 0.3481], ["Si", 0.4979, 0.7506, 0.3506], ["Si", 0.7408, 0.4902, 0.3508], ["Si", 0.125, 0.125, 0.3045], ["Si", 0.375, 0.375, 0.3045], ["Si", 0.125, 0.625, 0.3045], ["Si", 0.375, 0.875, 0.3045], ["Si", 0.625, 0.125, 0.3045], ["Si", 0.875, 0.375, 0.3045], ["Si", 0.625, 0.625, 0.3045], ["Si", 0.875, 0.875, 0.3045], ["Si", 0.0, 0.0, 0.261], ["Si", 0.25, 0.25, 0.261], ["Si", 0.0, 0.5, 0.261], ["Si", 0.25, 0.75, 0.261], ["Si", 0.5, 0.0, 0.261], ["Si", 0.75, 0.25, 0.261], ["Si", 0.5, 0.5, 0.261], ["Si", 0.75, 0.75, 0.261], ["Si", 0.125, 0.375, 0.2175], ["Si", 0.375, 0.125, 0.2175], ["Si", 0.125, 0.875, 0.2175], ["Si", 0.375, 0.625, 0.2175], ["Si", 0.625, 0.375, 0.2175], ["Si", 0.875, 0.125, 0.2175], ["Si", 0.625, 0.875, 0.2175], ["Si", 0.875, 0.625, 0.2175], ["Si", 0.0, 0.25, 0.174], ["Si", 0.25, 0.0, 0.174], ["Si", 0.0, 0.75, 0.174], ["Si", 0.25, 0.5, 0.174], ["Si", 0.5, 0.25, 0.174], ["Si", 0.75, 0.0, 0.174], ["Si", 0.5, 0.75, 0.174], ["Si", 0.75, 0.5, 0.174], ["Si", 0.125, 0.125, 0.1305], ["Si", 0.375, 0.375, 0.1305], ["Si", 0.125, 0.625, 0.1305], ["Si", 0.375, 0.875, 0.1305], ["Si", 0.625, 0.125, 0.1305], ["Si", 0.875, 0.375, 0.1305], ["Si", 0.625, 0.625, 0.1305], ["Si", 0.875, 0.875, 0.1305], ["Si", 0.9948, 0.0073, 0.089], ["Si", 0.2485, 0.2567, 0.0864], ["Si", 0.0034, 0.4909, 0.0853], ["Si", 0.2528, 0.749, 0.089], ["Si", 0.5083, 0.9948, 0.0862], ["Si", 0.7569, 0.2442, 0.0851], ["Si", 0.4914, 0.5054, 0.0888], ["Si", 0.7523, 0.7463, 0.0873], ["Si", 0.1324, 0.3784, 0.0365], ["Si", 0.3805, 0.1289, 0.0481], ["Si", 0.1189, 0.8736, 0.0523], ["Si", 0.3683, 0.6265, 0.0427], ["Si", 0.6182, 0.3766, 0.0507], ["Si", 0.8906, 0.125, 0.0368], ["Si", 0.6381, 0.8706, 0.0404], ["Si", 0.874, 0.615, 0.0447], ["Si", 0.048, 0.2255, 0.989], ["Si", 0.2335, 0.0125, 0.0138], ["Si", 0.0136, 0.7372, 0.0079], ["Si", 0.2208, 0.5429, 0.9939], ["Si", 0.5126, 0.2465, 0.0053], ["Si", 0.8126, 0.9493, 0.9998], ["Si", 0.5186, 0.7241, 0.0015], ["Si", 0.7168, 0.5119, 0.0064], ["Si", 0.7129, 0.6338, 0.8033], ["N", 0.8117, 0.5874, 0.7639], ["O", 0.1588, 0.714, 0.8804], ["N", 0.4776, 0.9459, 0.5741], ["O", 0.6265, 0.3405, 0.7544], ["Si", 0.1865, 0.7431, 0.5312], ["N", 0.3199, 0.9406, 0.9024], ["N", 0.7594, 0.7667, 0.6989], ["Hf", 0.9431, 0.4869, 0.7952], ["N", 0.6828, 0.7919, 0.7969], ["Hf", 0.4356, 0.2714, 0.6664], ["O", 0.522, 0.9934, 0.9469], ["Si", 0.3836, 0.3807, 0.9254], ["O", 0.6735, 0.0285, 0.8313], ["O", 0.1476, 0.2475, 0.7184], ["O", 0.2988, 0.4777, 0.9514], ["O", 0.9129, 0.2763, 0.701], ["O", 0.0022, 0.9293, 0.9071], ["O", 0.1939, 0.7931, 0.482], ["N", 0.8494, 0.2063, 0.4968], ["Si", 0.7372, 0.7223, 0.5246], ["Si", 0.808, 0.7089, 0.8835], ["Hf", 0.7049, 0.6843, 0.6436], ["Si", 0.6392, 0.0819, 0.9458], ["O", 0.4212, 0.8903, 0.7606], ["O", 0.2663, 0.8603, 0.5526], ["O", 0.9125, 0.8404, 0.9868], ["N", 0.4367, 0.9548, 0.4859], ["O", 0.7477, 0.1469, 0.651], ["O", 0.3048, 0.6631, 0.6989], ["O", 0.6285, 0.1623, 0.9022], ["O", 0.6314, 0.1655, 0.9881], ["O", 0.6556, 0.2552, 0.8276], ["N", 0.8071, 0.5444, 0.6737], ["O", 0.8506, 0.3384, 0.7962], ["Si", 0.6337, 0.9518, 0.5742], ["O", 0.3131, 0.9184, 0.9845], ["O", 0.1198, 0.4816, 0.8889], ["Si", 0.2568, 0.1926, 0.7486], ["N", 0.4859, 0.0915, 0.6469], ["Si", 0.6321, 0.0446, 0.6548], ["N", 0.5162, 0.6064, 0.6527], ["N", 0.4404, 0.119, 0.8454], ["N", 0.8652, 0.3325, 0.6085], ["O", 0.8501, 0.7434, 0.6104], ["O", 0.0777, 0.348, 0.5678], ["Hf", 0.1707, 0.6202, 0.7489], ["O", 0.4656, 0.7664, 0.9539], ["N", 0.0569, 0.4648, 0.7418], ["O", 0.4495, 0.5203, 0.5709], ["O", 0.2392, 0.0461, 0.7417], ["Si", 0.1862, 0.5837, 0.8593], ["O", 0.2905, 0.6486, 0.6191], ["O", 0.2409, 0.2157, 0.8009], ["N", 0.8121, 0.5996, 0.8466], ["O", 0.1213, 0.6081, 0.4402], ["N", 0.5059, 0.8607, 0.8508], ["Si", 0.135, 0.3333, 0.8944], ["O", 0.6718, 0.0076, 0.7038], ["O", 0.8729, 0.8653, 0.448], ["O", 0.8289, 0.3478, 0.888], ["N", 0.2594, 0.9289, 0.8218], ["Si", 0.5093, 0.6011, 0.5328], ["O", 0.4361, 0.4726, 0.7271], ["N", 0.1765, 0.2691, 0.4861], ["O", 0.0619, 0.7878, 0.5678], ["Si", 0.0492, 0.3531, 0.7038], ["N", 0.2005, 0.5951, 0.5341], ["Si", 0.2747, 0.7549, 0.6548], ["Hf", 0.7738, 0.3632, 0.6631], ["Hf", 0.4608, 0.7315, 0.7993], ["O", 0.9956, 0.7029, 0.7185], ["O", 0.628, 0.1115, 0.4608], ["Hf", 0.159, 0.8884, 0.8778], ["O", 0.7067, 0.8576, 0.5441], ["O", 0.3551, 0.4123, 0.6379], ["O", 0.0518, 0.0131, 0.4697], ["Si", 0.73, 0.2639, 0.7822], ["Si", 0.5966, 0.1411, 0.8521], ["N", 0.1356, 0.8313, 0.6594], ["Si", 0.3971, 0.984, 0.6197], ["Si", 0.0613, 0.8404, 0.7066], ["N", 0.115, 0.6479, 0.9825], ["O", 0.9593, 0.0491, 0.6378], ["O", 0.9796, 0.4642, 0.48], ["O", 0.8778, 0.6793, 0.5318], ["Si", 0.3466, 0.2466, 0.8365], ["O", 0.9929, 0.5572, 0.5961], ["O", 0.7008, 0.0834, 0.5716], ["O", 0.4495, 0.2958, 0.9602], ["Si", 0.3899, 0.9664, 0.8533], ["Hf", 0.0263, 0.1608, 0.5016], ["O", 0.2577, 0.0395, 0.6142], ["O", 0.3801, 0.8612, 0.6514], ["Si", 0.0026, 0.411, 0.6065], ["Hf", 0.8603, 0.0872, 0.7029], ["Si", 0.9482, 0.6872, 0.5773], ["O", 0.5958, 0.3362, 0.6653], ["O", 0.7032, 0.7146, 0.4752], ["Hf", 0.8607, 0.1506, 0.5893], ["N", 0.534, 0.6913, 0.7386], ["O", 0.1469, 0.11, 0.987], ["Hf", 0.0982, 0.9588, 0.6043], ["Hf", 0.7141, 0.4726, 0.9039], ["O", 0.6133, 0.6121, 0.9904], ["O", 0.7823, 0.145, 0.7575], ["O", 0.6495, 0.6288, 0.5525], ["Si", 0.4586, 0.6063, 0.7034], ["N", 0.3969, 0.2429, 0.7323], ["O", 0.7861, 0.6387, 0.9267], ["N", 0.7755, 0.0044, 0.9488], ["O", 0.1053, 0.5836, 0.8139], ["Si", 0.8623, 0.9761, 0.9043], ["O", 0.972, 0.9517, 0.7194], ["O", 0.3363, 0.5623, 0.8591], ["N", 0.573, 0.5798, 0.8244], ["O", 0.3134, 0.6408, 0.784], ["O", 0.0687, 0.3988, 0.6546], ["N", 0.7814, 0.8581, 0.8761], ["O", 0.4482, 0.7338, 0.527], ["Si", 0.4023, 0.5447, 0.6188], ["Si", 0.4621, 0.4882, 0.8441], ["N", 0.2911, 0.3027, 0.8871], ["Si", 0.4756, 0.3573, 0.7581], ["O", 0.5061, 0.4381, 0.8948], ["Hf", 0.1298, 0.4399, 0.5149], ["Si", 0.2765, 0.9241, 0.7674], ["O", 0.66, 0.9166, 0.6269], ["Si", 0.6572, 0.8843, 0.8402], ["O", 0.3656, 0.3819, 0.4518], ["O", 0.0159, 0.0779, 0.5607], ["Si", 0.4075, 0.8801, 0.5294], ["Si", 0.406, 0.9017, 0.9452], ["Hf", 0.6314, 0.8447, 0.735], ["O", 0.1681, 0.8239, 0.7472], ["O", 0.8755, 0.1102, 0.8809], ["O", 0.7358, 0.4288, 0.9627], ["N", 0.0369, 0.2681, 0.9339], ["O", 0.5184, 0.5247, 0.4893], ["N", 0.4285, 0.366, 0.8122], ["Si", 0.9338, 0.2435, 0.8907], ["O", 0.0443, 0.2793, 0.8562], ["Si", 0.8465, 0.6433, 0.7142]]}, "structure_after_r2scan": {"lattice_angstrom": [[10.88, 0.0, 0.0], [0.0, 10.88, 0.0], [0.0, 0.0, 31.26]], "sites_fractional": [["Si", 0.9786, 0.9701, 0.4267], ["Si", 0.2549, 0.285, 0.4393], ["Si", 0.0082, 0.5166, 0.4311], ["Si", 0.2082, 0.7343, 0.4338], ["Si", 0.513, 0.0226, 0.4445], ["Si", 0.7516, 0.2046, 0.4475], ["Si", 0.4788, 0.4799, 0.4392], ["Si", 0.7669, 0.7782, 0.43], ["Si", 0.1196, 0.3749, 0.3886], ["Si", 0.3711, 0.1303, 0.398], ["Si", 0.1232, 0.8714, 0.3853], ["Si", 0.3756, 0.6313, 0.3965], ["Si", 0.6342, 0.3655, 0.401], ["Si", 0.8684, 0.1216, 0.3899], ["Si", 0.6154, 0.8862, 0.3928], ["Si", 0.8651, 0.6249, 0.3896], ["Si", 0.9967, 0.2463, 0.3477], ["Si", 0.255, 0.0054, 0.3494], ["Si", 0.9955, 0.7445, 0.3461], ["Si", 0.2525, 0.5037, 0.3494], ["Si", 0.5017, 0.2509, 0.3526], ["Si", 0.7452, 0.9982, 0.3473], ["Si", 0.499, 0.751, 0.35], ["Si", 0.7422, 0.4916, 0.3501], ["Si", 0.125, 0.125, 0.3045], ["Si", 0.375, 0.375, 0.3045], ["Si", 0.125, 0.625, 0.3045], ["Si", 0.375, 0.875, 0.3045], ["Si", 0.625, 0.125, 0.3045], ["Si", 0.875, 0.375, 0.3045], ["Si", 0.625, 0.625, 0.3045], ["Si", 0.875, 0.875, 0.3045], ["Si", 0.0, 0.0, 0.261], ["Si", 0.25, 0.25, 0.261], ["Si", 0.0, 0.5, 0.261], ["Si", 0.25, 0.75, 0.261], ["Si", 0.5, 0.0, 0.261], ["Si", 0.75, 0.25, 0.261], ["Si", 0.5, 0.5, 0.261], ["Si", 0.75, 0.75, 0.261], ["Si", 0.125, 0.375, 0.2175], ["Si", 0.375, 0.125, 0.2175], ["Si", 0.125, 0.875, 0.2175], ["Si", 0.375, 0.625, 0.2175], ["Si", 0.625, 0.375, 0.2175], ["Si", 0.875, 0.125, 0.2175], ["Si", 0.625, 0.875, 0.2175], ["Si", 0.875, 0.625, 0.2175], ["Si", 0.0, 0.25, 0.174], ["Si", 0.25, 0.0, 0.174], ["Si", 0.0, 0.75, 0.174], ["Si", 0.25, 0.5, 0.174], ["Si", 0.5, 0.25, 0.174], ["Si", 0.75, 0.0, 0.174], ["Si", 0.5, 0.75, 0.174], ["Si", 0.75, 0.5, 0.174], ["Si", 0.125, 0.125, 0.1305], ["Si", 0.375, 0.375, 0.1305], ["Si", 0.125, 0.625, 0.1305], ["Si", 0.375, 0.875, 0.1305], ["Si", 0.625, 0.125, 0.1305], ["Si", 0.875, 0.375, 0.1305], ["Si", 0.625, 0.625, 0.1305], ["Si", 0.875, 0.875, 0.1305], ["Si", 0.9949, 0.0074, 0.0887], ["Si", 0.2494, 0.2564, 0.0858], ["Si", 0.0025, 0.4915, 0.0847], ["Si", 0.2538, 0.7487, 0.0883], ["Si", 0.5092, 0.9939, 0.0855], ["Si", 0.7556, 0.245, 0.0843], ["Si", 0.4921, 0.505, 0.0879], ["Si", 0.7515, 0.7467, 0.0869], ["Si", 0.1318, 0.3786, 0.0352], ["Si", 0.3808, 0.1277, 0.047], ["Si", 0.1191, 0.8742, 0.0518], ["Si", 0.3704, 0.6272, 0.0408], ["Si", 0.6195, 0.379, 0.0482], ["Si", 0.8894, 0.1255, 0.0356], ["Si", 0.6384, 0.8693, 0.0381], ["Si", 0.8741, 0.6181, 0.0439], ["Si", 0.0476, 0.2248, 0.9876], ["Si", 0.2316, 0.0136, 0.0126], ["Si", 0.0144, 0.7392, 0.0062], ["Si", 0.2204, 0.5438, 0.9924], ["Si", 0.511, 0.2471, 0.0039], ["Si", 0.8137, 0.95, 0.9978], ["Si", 0.521, 0.7218, 0.9985], ["Si", 0.7211, 0.515, 0.0039], ["Si", 0.725, 0.6308, 0.8073], ["N", 0.8216, 0.5898, 0.7655], ["O", 0.1956, 0.7122, 0.8864], ["N", 0.4816, 0.9526, 0.5727], ["O", 0.6317, 0.3368, 0.7516], ["Si", 0.1878, 0.747, 0.5306], ["N", 0.3146, 0.9444, 0.9021], ["N", 0.7636, 0.7752, 0.7015], ["Hf", 0.9464, 0.4883, 0.8018], ["N", 0.6806, 0.7839, 0.7998], ["Hf", 0.4369, 0.2785, 0.6653], ["O", 0.5155, 0.9936, 0.9497], ["Si", 0.3799, 0.3787, 0.9245], ["O", 0.6658, 0.0204, 0.8253], ["O", 0.1533, 0.247, 0.7165], ["O", 0.2943, 0.4786, 0.9488], ["O", 0.9178, 0.2772, 0.7025], ["O", 0.0079, 0.9559, 0.9072], ["O", 0.1887, 0.7971, 0.4809], ["N", 0.8567, 0.2151, 0.4872], ["Si", 0.739, 0.7262, 0.5241], ["Si", 0.8849, 0.7216, 0.8813], ["Hf", 0.7077, 0.6923, 0.6472], ["Si", 0.6353, 0.0782, 0.9446], ["O", 0.4266, 0.8892, 0.7623], ["O", 0.2707, 0.8631, 0.5506], ["O", 0.9169, 0.8447, 0.985], ["N", 0.4389, 0.9587, 0.4839], ["O", 0.7504, 0.1457, 0.6527], ["O", 0.3083, 0.6651, 0.6973], ["O", 0.6216, 0.1471, 0.899], ["O", 0.6298, 0.1713, 0.9847], ["O", 0.6555, 0.2485, 0.8256], ["N", 0.8073, 0.5511, 0.6754], ["O", 0.8514, 0.3428, 0.7925], ["Si", 0.6383, 0.9576, 0.5744], ["O", 0.3048, 0.9137, 0.9837], ["O", 0.1213, 0.4815, 0.8853], ["Si", 0.261, 0.1924, 0.748], ["N", 0.488, 0.0974, 0.6456], ["Si", 0.6314, 0.0472, 0.6567], ["N", 0.5191, 0.6113, 0.6518], ["N", 0.4374, 0.1144, 0.8418], ["N", 0.8629, 0.3382, 0.6127], ["O", 0.8518, 0.7463, 0.6113], ["O", 0.0716, 0.3463, 0.5701], ["Hf", 0.1707, 0.6221, 0.7518], ["O", 0.4614, 0.7659, 0.952], ["N", 0.0633, 0.4658, 0.7443], ["O", 0.4509, 0.5267, 0.5694], ["O", 0.2476, 0.045, 0.7417], ["Si", 0.1955, 0.5881, 0.8606], ["O", 0.2943, 0.6556, 0.6172], ["O", 0.2406, 0.2191, 0.7993], ["N", 0.8296, 0.5961, 0.8463], ["O", 0.1215, 0.6136, 0.4358], ["N", 0.5062, 0.8585, 0.8519], ["Si", 0.1334, 0.333, 0.8928], ["O", 0.6677, 0.0074, 0.705], ["O", 0.8763, 0.8722, 0.4454], ["O", 0.8295, 0.3596, 0.885], ["N", 0.2585, 0.9201, 0.8224], ["Si", 0.5111, 0.6048, 0.531], ["O", 0.4458, 0.4715, 0.7245], ["N", 0.1733, 0.2808, 0.4856], ["O", 0.0649, 0.7909, 0.5677], ["Si", 0.0536, 0.3559, 0.7062], ["N", 0.2028, 0.5983, 0.5323], ["Si", 0.2789, 0.7581, 0.6545], ["Hf", 0.7748, 0.3692, 0.6682], ["Hf", 0.4671, 0.724, 0.8025], ["O", 0.0001, 0.7064, 0.7179], ["O", 0.6301, 0.1157, 0.4563], ["Hf", 0.1512, 0.88, 0.8791], ["O", 0.7053, 0.8606, 0.5435], ["O", 0.3575, 0.4178, 0.6356], ["O", 0.0545, 0.0259, 0.4669], ["Si", 0.7329, 0.2632, 0.7819], ["Si", 0.5942, 0.1324, 0.8487], ["N", 0.1398, 0.8352, 0.6587], ["Si", 0.4003, 0.989, 0.6188], ["Si", 0.0678, 0.8424, 0.7069], ["N", 0.115, 0.6491, 0.9805], ["O", 0.9658, 0.0532, 0.6392], ["O", 0.9805, 0.4762, 0.4802], ["O", 0.8804, 0.6877, 0.5318], ["Si", 0.3475, 0.2448, 0.8353], ["O", 0.9944, 0.5588, 0.5943], ["O", 0.7129, 0.0855, 0.5708], ["O", 0.439, 0.2917, 0.96], ["Si", 0.3874, 0.962, 0.854], ["Hf", 0.0248, 0.1666, 0.5018], ["O", 0.2604, 0.0436, 0.6122], ["O", 0.384, 0.8648, 0.6492], ["Si", 0.0005, 0.4145, 0.6092], ["Hf", 0.8636, 0.0871, 0.7045], ["Si", 0.9493, 0.6915, 0.5777], ["O", 0.5984, 0.338, 0.6622], ["O", 0.7084, 0.7215, 0.4741], ["Hf", 0.8658, 0.1545, 0.5942], ["N", 0.5378, 0.6947, 0.7376], ["O", 0.1491, 0.1117, 0.9844], ["Hf", 0.1009, 0.9625, 0.6046], ["Hf", 0.7351, 0.5031, 0.9037], ["O", 0.6163, 0.6113, 0.9844], ["O", 0.7857, 0.1429, 0.7576], ["O", 0.6521, 0.6281, 0.5492], ["Si", 0.4607, 0.6099, 0.7033], ["N", 0.3997, 0.2449, 0.7308], ["O", 0.8125, 0.6534, 0.923], ["N", 0.7731, 0.0057, 0.9475], ["O", 0.1131, 0.5998, 0.8151], ["Si", 0.8616, 0.9825, 0.9023], ["O", 0.9795, 0.9548, 0.7194], ["O", 0.3434, 0.5602, 0.8543], ["N", 0.582, 0.5725, 0.8257], ["O", 0.3257, 0.6348, 0.7794], ["O", 0.0688, 0.4056, 0.6565], ["N", 0.7914, 0.8632, 0.8742], ["O", 0.4534, 0.7388, 0.5242], ["Si", 0.4059, 0.5511, 0.6178], ["Si", 0.4697, 0.4806, 0.8446], ["N", 0.2896, 0.302, 0.8849], ["Si", 0.4802, 0.3568, 0.7571], ["O", 0.5008, 0.4339, 0.895], ["Hf", 0.1231, 0.4446, 0.518], ["Si", 0.2818, 0.9235, 0.7689], ["O", 0.662, 0.9228, 0.627], ["Si", 0.6623, 0.8795, 0.8434], ["O", 0.3692, 0.3808, 0.4477], ["O", 0.0106, 0.0782, 0.5607], ["Si", 0.4124, 0.8845, 0.5282], ["Si", 0.4002, 0.9017, 0.9448], ["Hf", 0.6315, 0.848, 0.7403], ["O", 0.1749, 0.8251, 0.7463], ["O", 0.8659, 0.1195, 0.8791], ["O", 0.7589, 0.4372, 0.9614], ["N", 0.0349, 0.2705, 0.9322], ["O", 0.5165, 0.5276, 0.4872], ["N", 0.4343, 0.3621, 0.8108], ["Si", 0.9281, 0.2505, 0.8896], ["O", 0.0402, 0.2835, 0.8543], ["Si", 0.8495, 0.6494, 0.7168]]}, "definitions": "The barrier for holes is the channel's valence edge less the insulator's, and that for electrons is the insulator's conduction edge less the channel's. By our own rule, the glass's valence edge passes over one filled level for every 20 anions, which in oxides usually puts it 0.2 to 0.7 eV under the highest, and with nitrogen can put it further. Its conduction edge passes over up to as many empty levels that are spread over fewer than ten atoms.", "run_times": ["r²SCAN and HSE06 on the channel's crystal in our DFT code (8 atoms): 26 s on 16 vCPUs (Intel Xeon).", "melt, quench and vibrations of the glass with PET-MAD, 6 runs (118 atoms): 1,035 to 2,835 s each on 4 vCPUs (AMD EPYC, Intel Xeon).", "r²SCAN relaxation of the glass in our DFT code, 6 runs (118 atoms): 209 to 656 s each on 16 vCPUs (AMD EPYC, Intel Xeon).", "levels of the glass in our DFT code, once with HSE06 and twice with dielectric-dependent PBE0, 6 runs (118 atoms): 405 to 1,220 s each on 16 vCPUs (AMD EPYC, Intel Xeon).", "melt and quench of the insulator on the channel with PET-MAD, 10 runs (231 atoms): 681 to 1,693 s each on 16 vCPUs (AMD EPYC, Intel Xeon).", "r²SCAN relaxation of the stack in our DFT code, 10 runs (231 atoms): 125 to 315 s each on 16 vCPUs (AMD EPYC, Intel Xeon)."]}